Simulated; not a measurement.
{"formula": "BaCa2Ga2Ge2", "space_group": "Immm", "property": "electric field gradients and quadrupole couplings", "method": {"name": "r²SCAN", "program": "dft", "known_error": "In our tests on 74 crystals, 83 quadrupole couplings of various elements lay typically 10% from the measured ones, and within 25% four times in five, though small ones can be far off."}, "notes": ["The gradients are for atoms at rest. Vzz is the tensor's principal value of largest size. A coupling is the size of eQVzz/h, for the isotope's tabulated quadrupole moment Q (Stone, IAEA, INDC(NDS)-0833, 2021)."], "caution": "Some of these results are doubtful; see the notes after them.", "structure": {"cell": {"a": 4.191, "b": 4.782, "c": 18.424}, "sites": [["Ba", "2a", 0, 0, 0], ["Ca", "4j", 0.5, 0, 0.1854], ["Ga", "4i", 0, 0, 0.4307], ["Ge", "4j", 0.5, 0, 0.3527]], "relaxed_in": "r²SCAN", "starting_structure": "a calculated one, made by putting other elements into a structure from the Materials Project or the Crystallography Open Database and relaxing it with the learned potential PET-OMat"}, "values": {"sites": {"Ba": {"Vzz_1e21_V_per_m2": -5.98, "asymmetry": 0.57, "isotope": "137Ba", "quadrupole_coupling_size_MHz": 34.1, "highest_NQR_line_MHz": 18.0}, "Ca": {"Vzz_1e21_V_per_m2": -0.68, "asymmetry": 0.18, "isotope": "43Ca", "quadrupole_coupling_size_MHz": 0.675, "highest_NQR_line_MHz": 0.144}, "Ga": {"Vzz_1e21_V_per_m2": -0.78, "asymmetry": 0.2, "Vzz_axis": "along c (towards a neighbouring Ga)", "isotope": "69Ga", "quadrupole_coupling_size_MHz": 3.22, "highest_NQR_line_MHz": 1.62}, "Ge": {"Vzz_1e21_V_per_m2": 4.9, "asymmetry": 0.29, "isotope": "73Ge", "quadrupole_coupling_size_MHz": 23.2, "highest_NQR_line_MHz": 3.84}}}, "ground_state": {"method": "r²SCAN", "program": "dft", "energy_above_hull_meV_per_atom": 8, "magnetic_order": "none"}, "notes_on_the_results": {"notes": ["By Löwdin's projections, Ga's p orbital along the axis of Vzz holds 0.75 electrons, and the two across it 0.76 each on average. These counts move charge from anions to cations, so they compare only between sites with like neighbours, and to about 0.03 electron. In our tests an imbalance of under 0.2 electron followed the gradient poorly.", "At Ba, Ca and Ge, a coarser mesh of k-points may change the gradient by up to a quarter, or by 0.04 × 10²¹ V/m² where it is small."]}, "run_times": {"this_property": ["r²SCAN single point with electric field gradients, 2 runs (7 atoms): 13 s (1,125 k-points) and 19 s (2,352 k-points) on 16 vCPUs (AMD EPYC).", "r²SCAN single point (7 atoms, 512 k-points): 27 s on 4 vCPUs (AMD EPYC).", "Together these used 10 vCPU-minutes."]}}